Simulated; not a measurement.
{"formula": "IrAuZn2", "space_group": "I4/mmm", "property": "optical response and colour of a metal", "method": {"name": "r²SCAN", "program": "dft", "known_error": "In our tests on 21 metals, its reflectance near 633 nm missed the measured one by 4 percentage points in the median, but by 19 to 28 in copper, TiN and AuAl₂, and in an earlier test by 38 in VN."}, "notes": ["The spectrum is that of independent particles, without local fields or spin–orbit coupling. The free electrons' damping isn't calculated, but taken as 0.1 eV. The transitions between bands are smeared by 0.1 eV, and their lifetimes, which would smooth peaks and dips, are left out.", "A reflectance is a flat surface's at normal incidence, and the colour is that of its mirror reflection in daylight. They and ε are means over polarisations. The film is free-standing and has that mean ε, and the sunlight is AM1.5G. The sphere is far smaller than the wavelength, and a value for a range is a mean over photon energy.", "r²SCAN puts the filled d bands of Au too high, so any transitions from them begin too low, in a true metal by some tenths of an eV.", "The lowest plasmon is taken as the first energy at which ε₁ rises through zero with an ε₂ under 2, or under 5 if that zero is sharp. The strongest peak of energy loss can lie far higher. Over 8 eV ε₁ often grazes zero, so the plasmon can be many eV wide, and another zero could have counted. Its energy hasn't been tested against measurement."], "caution": "The crystal's structure or ground state is in some doubt; see the notes after the results.", "values": {"unscreened_plasma_energy_of_free_electrons_eV": 6.76, "least_unscreened_plasma_energy_over_polarisations_eV": 6.0, "polarisation_of_plasmon_and_onset": "along c", "lowest_plasmon_eV": 16.16, "interband_onset_eV": null, "reflectance_percent": {"450 nm": 49, "550 nm": 57, "633 nm": 60, "650 nm": 60}, "permittivity_at_633_nm": {"ε1": -5.6, "ε2": 17}, "interband_ε2": {"0.5 eV": 15, "0.75 eV": 21, "1 eV": 20, "1.25 eV": 20, "1.5 eV": 20, "2 eV": 16, "3 eV": 9.7, "5 eV": 7.4}, "plasmonic_quality_−ε1/ε2_at_633_nm": 0.33, "colour_CIELAB": {"L*": 80, "a*": 0, "b*": 7, "C*": 7}, "sunlight_absorbed_by_an_opaque_piece_percent": 37, "daylight_through_a_10_nm_film_percent": 28, "width_of_hyperbolic_range_eV": 0.0, "absorption_of_a_small_sphere_in_water_um2_per_um3": {"400 to 700 nm": 20, "700 to 1350 nm": 5.6}, "mean_interband_ε2_from_800_to_2500_nm": 20}, "structure": {"cell": {"a": 4.055, "c": 7.016}, "sites": [["Ir", "2a", 0, 0, 0], ["Au", "2b", 0, 0, 0.5], ["Zn", "4d", 0, 0.5, 0.25]], "relaxed_in": "r²SCAN", "starting_structure": "a calculated one from the Alexandria database"}, "ground_state": {"method": "r²SCAN", "program": "dft", "energy_above_hull_meV_per_atom": 33, "magnetic_order": "none"}, "notes_on_the_results": {"notes": ["The free electrons' plasma energy is 6.76 eV (6.0 across c and 8.1 along c). The plasmon is given for light polarised along c, where the crystal conducts best. That polarisation's ε₁ first rises through zero at 5.06 eV, but with an ε₂ of 6.3 that is too damped to count as a plasmon. The lowest zero that is sharp, or has little loss, is the plasmon at 16.16 eV.", "Up to 8 eV, the mean ε₂ of the transitions between bands has a local peak of 22 at 0.8 eV. For light polarised along c, the ε₂ of the transitions between bands is already over 1 at 0.3 eV, the lowest energy that is looked at, so no onset is given. A clear window, in which it stays under 1 just above the plasmon, is looked for only where the plasmon lies under 5 eV.", "At 633 nm, by axis, ε is −2.7 + 19i across c and −12 + 14i along c. Depending on the polarisation, it reflects 55% across c and 68% along c, a contrast of 12 points by the unrounded values.", "The absorption of a small sphere of it in water has no strong, clear peak between 0.5 and 5 eV, but rises to 56 μm² per μm³ by 5 eV. The sphere's plasmon needs ε₁ near −3.5 and a small ε₂.", "From 3.14 eV to 4.46 eV, ε₁ is negative for one polarisation and positive for another, and that is the widest of several such stretches. But to count as hyperbolic it has to be larger in size than ε₂ in both, and no such range is 0.05 eV wide. Within that stretch it comes nearest at 4.15 eV, where ε is 2.6 + 10i across c and −2.2 + 8.6i along c.", "The remaining notes are on the crystal's structure and ground state.", "Another structure of this formula, one from Alexandria in space group P4/mmm, lies 26 meV per atom below the crystal."]}, "run_times": {"this_property": ["r²SCAN single point with independent-particle optics (4 atoms, 972 k-points, 486-point k-mesh for the optics, 55 bands, k·p interpolation between the k-points): 88 s on 4 vCPUs (Intel Xeon)."]}}